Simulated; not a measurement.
{"material": "amorphous Si₅₂La₂₅Ba₂₃ oxide", "nominal_atomic_percent": {"Ba": 8.7, "La": 9.45, "O": 62.19, "Si": 19.66}, "how_its_cells_were_made": "The learned potential PET-MAD-S 1.6 cooled 6 melts of about 102 atoms (starting temperature 3700 to 4400 K) at 82 to 96 K/ps, with its pressure corrected to DFT's, to 45% of their starting temperature, and then to 300 K in a few ps. VASP, in r²SCAN+rVV10 without spin, then relaxed each glass's atoms and volume at 0 K. Springs kept the hot anions from pairing. So fast a quench leaves more disorder than a real glass has, and the composition may really crystallise or unmix.", "cell": "Number 6 of 6. One cell's values scatter about the glass's.", "atoms_in_the_cell": {"Ba": 9, "La": 10, "O": 64, "Si": 20}, "structure": {"method": "A learned potential's quench, last relaxed in r²SCAN+rVV10 by our DFT code.", "cubic_cell_side_angstrom": 11.688, "positions_angstrom": {"Ba": [[0.57, 11.63, 3.86], [9.65, 3.45, 10.08], [7.59, 5.53, 6.96], [10.02, 9.48, 0.83], [9.57, 4.19, 3.46], [8.48, 0.34, 3.49], [4.39, 8.84, 8.91], [6.31, 1.96, 8.65], [5.09, 11.52, 5.89]], "La": [[0.28, 0.09, 9.97], [9.6, 8.1, 4.39], [9.56, 10.6, 7.26], [11.23, 5.2, 6.76], [5.84, 3.81, 1.88], [5.26, 6.81, 3.98], [5.67, 9.31, 0.84], [0.47, 5.94, 0.86], [8.34, 7.91, 9.8], [2.66, 4.64, 9.45]], "O": [[7.36, 5.73, 2.38], [3.98, 7.28, 5.7], [7.93, 5.74, 11.46], [10.4, 3.95, 0.92], [5.29, 5.07, 11.21], [10.2, 9.99, 3.27], [4.26, 11.19, 1.85], [0.57, 10.51, 0.2], [6.67, 9.73, 10.22], [7.28, 2.77, 3.69], [7.56, 0.57, 10.59], [1.21, 6.13, 3.02], [7.19, 4.12, 9.53], [1.07, 3.14, 1.22], [9.73, 6.73, 1.84], [4.58, 6.04, 1.84], [9.67, 0.8, 5.79], [6.48, 6.61, 9.35], [8.0, 10.02, 5.43], [2.27, 2.18, 3.35], [10.55, 7.46, 10.73], [4.34, 0.05, 8.33], [4.74, 2.61, 4.15], [1.54, 6.28, 5.71], [6.92, 2.17, 0.78], [10.73, 1.71, 2.42], [3.76, 3.13, 1.32], [6.07, 4.71, 4.99], [1.31, 3.67, 7.71], [9.21, 10.26, 9.85], [7.68, 8.03, 0.86], [3.16, 10.07, 11.65], [2.75, 5.62, 11.55], [7.19, 11.18, 1.27], [11.1, 8.82, 6.18], [4.57, 7.62, 11.34], [2.96, 4.54, 4.36], [2.76, 0.49, 10.45], [9.67, 6.0, 5.36], [5.74, 9.26, 6.79], [9.73, 5.93, 8.77], [2.08, 9.8, 2.32], [10.43, 1.12, 8.31], [6.39, 2.26, 6.19], [1.32, 8.02, 0.5], [4.62, 9.0, 3.05], [3.82, 2.58, 9.13], [9.79, 3.31, 6.96], [2.01, 8.54, 7.0], [0.17, 10.02, 8.35], [3.05, 6.36, 8.01], [8.21, 8.4, 7.47], [0.26, 1.76, 6.21], [0.15, 7.33, 8.29], [7.51, 11.35, 8.17], [1.89, 1.11, 8.13], [0.32, 4.27, 4.72], [2.82, 2.29, 5.92], [0.3, 5.3, 10.01], [3.17, 10.98, 4.34], [5.1, 0.4, 11.46], [2.38, 0.88, 1.11], [7.19, 7.59, 5.18], [11.09, 1.69, 11.39]], "Si": [[7.7, 10.89, 9.7], [3.31, 1.05, 9.02], [10.38, 1.81, 6.82], [6.2, 3.11, 4.86], [6.68, 5.37, 10.37], [3.18, 2.93, 4.46], [3.54, 10.23, 2.99], [11.19, 2.53, 1.1], [7.18, 8.85, 6.25], [3.55, 0.02, 0.3], [8.2, 6.54, 1.27], [1.76, 9.52, 0.71], [2.43, 2.38, 1.7], [4.21, 6.19, 0.28], [1.48, 5.3, 4.34], [0.44, 8.72, 7.44], [1.58, 2.27, 7.0], [11.06, 6.54, 9.52], [2.7, 7.07, 6.6], [6.67, 0.68, 0.3]]}}, "density": {"method": "The volume that VASP's r²SCAN+rVV10 gave after the learned potential's quench.", "known_error": "It was 4% from the measured density (root mean square) in 45 oxide glasses and dense films.", "g_per_cm3": 4.38}, "thermal_conductivity": {"method": "Calculated by the harmonic theory of Allen and Feldman, in r²SCAN+rVV10 without spin, by our plane-wave PAW DFT code. That relaxed the cell's atoms again at its volume, to 0.003 eV/Å, and found its force constants by perturbation theory, at 500 eV and Γ. They were interpolated to 4×4×4 wavevectors, with the long-ranged forces of the Born charges. A mode's diffusivity sums its couplings to the others by the heat flux, and we gave that sum's delta function a Gaussian's standard deviation of 1.1 meV, which is four spacings of the lower half of the modes. The modes have Bose–Einstein statistics, and the structure is frozen at every temperature. Anharmonicity, the long free paths of sound waves, any electrons' heat and a film's interfaces are left out.", "known_error": "It usually reads low, and it failed its check on films. For about 55 bulk oxide glasses at room temperature, it gave a median 0.8 of the measured value, and 0.65 to 1.1 for eight in ten. About a quarter of those were measured as diffusivities, which we multiplied by our own heat capacities. For 19 oxide and nitride films the median was 0.8 too, but that range was 0.5 to 1.6, and it predicted the changes between one laboratory's films no better than assuming none. In–Zn and In–Ga–Zn oxides read 0.45 to 0.75, and no oxide of Hf or Zr could be checked. Other temperatures are nearly unchecked, and the cold values can be much lower still, as Si₃N₄'s was at 100 K.", "cautions": ["Some of these results are doubtful; see the notes after them."], "at_300_k_w_per_m_k": 0.518, "along_x_y_and_z_at_300_k_w_per_m_k": [0.482, 0.517, 0.556], "by_temperature_w_per_m_k": {"100 K": 0.325, "150 K": 0.402, "200 K": 0.453, "250 K": 0.49, "300 K": 0.518, "400 K": 0.557, "500 K": 0.582, "600 K": 0.598}, "notes_on_the_results": {"cautions": ["In this cell, some interpolated modes away from Γ are imaginary, and are left out."]}}, "dielectric_response": {"method": "Perturbation theory in r²SCAN+rVV10 by our DFT code, on a shifted 2×2×2 mesh, with the ions' part from the harmonic modes at Γ. One soft mode can dominate that part in a cell.", "known_error": "These weren't themselves checked against measurements. In 356 oxide cells both constants were a median 2% above those of a method in VASP, whose static constant erred by about 25% against measured oxides. That one was 1.6 to 1.8 times too high for five of nine films with much La or Zr, and only 0.4 to 0.6 of the four highest measured constants, those of Nb₂O₅, SrTa₂O₆, LaLuO₃ and a bismuth borate.", "electronic_dielectric_constant": 3.0, "static_dielectric_constant": 12.5, "mean_born_charges_e": {"Ba": 2.68, "La": 3.94, "O": -1.98, "Si": 3.16}}, "run_times": ["r²SCAN+rVV10 relaxation, perturbation theory with a field and Allen–Feldman sums in our DFT code (103 atoms): 601 s on 16 vCPUs (AMD EPYC)."]}